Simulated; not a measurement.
{"formula": "LaRh2Bi", "space_group": "Pnma", "property": "orbital make-up of the electronic states", "method": {"name": "r²SCAN, with Löwdin's projections of the states", "program": "our DFT code", "known_error": "In our tests on 61 crystals, our DFT code and VASP agreed within 0.05 eV on a centre and 1 point on a share nine times in ten, but another choice of orbitals often changes a share by 10 to 60% of itself, and typically moves a centre by 0.1 eV, or by 0.3 for an early metal's d and 0.7 for a metal's p."}, "notes": ["Our DFT code projects the states on free atoms' orbitals, made orthogonal by Löwdin's method, and our own script averages over energy, so counts and shares are approximate.", "A shell's centre is the mean energy of the middle 80% of its filled states, over all its element's atoms, and its marks are the means around their 10% and 90% points. Its count includes its share of the bonds, so a formally empty shell has one too.", "Energies are from the Fermi level, and states are counted down to −12 eV, or −17 for La 5d, Bi 6s and Bi 6p. A shell may have gaps between its marks, so its centre is a mean and needn't be a level. Weight in a distant band can pull a mark far out, and the centre too.", "Densities of states are of both spins, and are converged to about 5%, except beside narrow peaks and in dips. Those at the Fermi level are averaged over about 0.1 eV, so beside a steep edge they take in its tail.", "The rest of the states lies in shells that aren't named, such as most elements' outer s, or in no orbital, as between the atoms. Most metals' empty p shells aren't projected on, so their neighbours' counts and shares take in part of that weight.", "The d shell of La is wide enough to take in part of the neighbours' states, so its weight in the filled states and at the Fermi level can be too high.", "The f shell of La is empty in the free atom, so its count is mixed in from other states, and its weight in the filled states and at the Fermi level depends much on the projection.", "These states are calculated without spin–orbit coupling, which would split Bi 6p."], "values": {"filled_shells": {"La 5d": {"electrons_per_atom": 2.2, "centre_eV": -2.62, "lower_mark_eV": null, "upper_mark_eV": -0.5}, "La 4f": {"electrons_per_atom": 0.2, "centre_eV": -1.81, "lower_mark_eV": -3.7, "upper_mark_eV": -0.4}, "Rh 4d": {"electrons_per_atom": 8.4, "centre_eV": -2.18, "lower_mark_eV": -3.8, "upper_mark_eV": -0.7}, "Bi 6s": {"electrons_per_atom": 1.6, "centre_eV": -11.42, "lower_mark_eV": -11.9, "upper_mark_eV": -7.4}, "Bi 6p": {"electrons_per_atom": 3.2, "centre_eV": -3.42, "lower_mark_eV": -4.9, "upper_mark_eV": -0.8}}, "states_at_the_fermi_level_per_eV_per_atom": 0.8, "mean_states_per_eV_per_atom_in_ranges_from_the_fermi_level": {"−1.5 to 0 eV": 1.23, "−0.3 to 0 eV": 0.8, "0 to 0.3 eV": 0.76, "0 to 1.5 eV": 0.6}, "shares_at_the_fermi_level_percent": {"Rh 4d": 46, "La 5d": 21, "Bi 6p": 17, "La 4f": 2, "Bi 6s": 1, "the rest": 11}, "states_at_the_fermi_level_per_eV_per_atom_of_its_element": {"La 5d": 0.68, "La 4f": 0.077, "Rh 4d": 0.75, "Bi 6s": 0.032, "Bi 6p": 0.56}}, "structure": {"cell": {"a": 7.101, "b": 4.653, "c": 10.477}, "sites": [["La", "4c", 0.2106, 0.25, 0.1527], ["Rh", "4c", 0.0453, 0.25, 0.9108], ["Rh", "4c", 0.2277, 0.25, 0.4456], ["Bi", "4c", 0.4433, 0.25, 0.8633]], "relaxed_in": "r²SCAN", "starting_structure": "a calculated one from the Alexandria database"}, "ground_state": {"method": "r²SCAN", "program": "our DFT code", "energy_above_hull_meV_per_atom": 98, "magnetic_order": "none"}, "notes_on_the_results": {"notes": ["Part of La 5d lies far down, among the s bands, which pull its lower mark down to −6.5 eV, so that isn't given as a value.", "Within 1.5 eV of the Fermi level the density of states, per eV and atom and averaged over about 0.1 eV, is highest (1.87) at −1.10 eV. Within 1.5 eV of the Fermi level it is lowest (0.27) at +1.45 eV."]}, "run_times": {"this_property": ["Our DFT code, r²SCAN single point with density of states (16 atoms, 160 k-points, 980-point k-mesh for the density of states): 2.4 min on 16 vCPUs (Intel Xeon)."]}}